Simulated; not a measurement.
{"material": "BaTiO₃/SrZr₀.₂₅Sn₀.₇₅O₃ on BaTiO₃(001)", "family": "junctions of perovskite oxides", "design": {"substrate": "BaTiO3", "face": "001", "first": "BaTiO3", "second": "SrZr0.25Sn0.75O3"}, "junction": "BaTiO₃/SrZr₀.₂₅Sn₀.₇₅O₃ on BaTiO₃(001)", "structure": "perovskite", "substrate": "BaTiO₃", "face": "(001)", "method": {"program": "dft", "version": "0.2.0 for most permittivities and relaxations of superlattices", "settings": "PAW at 520 eV. Each layer is relaxed in r²SCAN as a strained bulk crystal. Its band edges are those of a dielectric-dependent hybrid, which is PBE0 with its share of exact exchange set once to the inverse of the layer's electronic permittivity in r²SCAN. r²SCAN adds the shifts from a finer k-mesh and from spin–orbit coupling. The potentials at the atoms of an r²SCAN superlattice line up the two layers, whose middles are held while the interfaces relax, and the barriers are the mean of its two interfaces'."}, "check_against_measurements": {"summary": "The barrier for holes was compared with five measured junctions (Schafranek et al., 2011; Treske et al., 2015; Baniecki et al., 2017; Kim et al., 2019; Hoffmann et al., 2026), which are too few for a verdict. Two of the five are photoemission values that their authors think 0.3 and 0.4 eV too small, and two more junctions were left out since laboratories disagree. Its mean error was 0.58 eV in a value, more than the measured values' mean size of 0.34 eV, and 0.43 eV in a change between two junctions, which beats predicting no change (0.73 eV) only through one of the five. Two barriers calculated as 1.1 eV were measured as 0.16 and 0.30 eV, and one calculated as −0.54 eV as 0.15 eV. HSE06, which hadn't been chosen beforehand, did better on the same five, with 0.37 eV in a value and 0.16 eV in a change. The barrier for electrons did worse than predicting no change, with a mean error of 1.2 eV on six junctions, whose values were derived from valence offsets and gaps, or from tunnelling fits that their authors call underestimates (Kim et al., 2017 and 2019; Cho et al., 2021). Alloys and the gaps are unchecked.", "properties": {"barrier for holes": {"bar": "missed, with too few cases, an error in a change of 0.43 eV, against a bar of 0.35 and 0.73 for predicting no change, and an error in a value of 0.58 eV, against a bar of 0.17", "least_change_taken_as_resolved": "0.75 eV"}}, "failed": {"barrier for electrons": "an error in a change of 0.83 eV, against a bar of 0.13 and 0.27 for predicting no change"}}, "warnings": "An alloy is one small ordered cell, the interfaces are undoped, and the atoms don't vibrate. Whether a layer could be grown, or would relax its strain, separate or take another structure, is untested. Each bulk layer keeps a centre of inversion, so a ferroelectric is calculated unpolarised. The superlattice's free planes can polarise. In five junctions with a titanate, barring their moves in the plane changed the r²SCAN line-up by up to 0.05 eV. Relaxed in the DFT code's r²SCAN, eleven alloys' lattice constants lay from 0.1% below to 0.8% above the interpolated ones, so an alloy's strains can be out by that much. Two B cations in equal amounts are in rock-salt order, whose gap may be far from a random alloy's. The layers share an AO plane at one interface and a BO₂ plane at the other, and the barriers are the mean of the two. Those planes leave no charge even where the cations' valences differ, so any electron gas is left out.", "definitions": "The barrier for electrons is the second layer's conduction edge less the first's, and that for holes is the first's valence edge less the second's. Of the four methods, the last is the result, and the only one that the check against measurements speaks of. The substrate only sets the lattice in the plane. Strain is positive under tension, against a lattice that in an alloy is interpolated linearly between calculated ones.", "barriers_from_the_first_layer_into_the_second_eV": {"r²SCAN": {"electrons": 1.28, "holes": 0.387}, "HSE06": {"electrons": 1.115, "holes": 0.47}, "dielectric-dependent hybrid": {"electrons": 1.383, "holes": 0.984}, "that hybrid with spin–orbit coupling": {"electrons": 1.397, "holes": 0.991}}, "calculated_alignment": "straddling (type I)", "layers": [{"material": "BaTiO₃", "is_an_ordered_model_of_an_alloy": false, "strains_along_the_cell_vectors_in_the_plane_percent": [0.0, 0.0], "principal_strains_in_the_plane_percent": [0.0, 0.0], "strain_along_the_growth_percent": -0.01, "mean_bonds_A": {"Ti–O": 1.997}, "mean_B_O_B_angles_degrees": {"in the plane": 180.0, "across the plane": 180.0}, "electronic_permittivity_r2scan": 6.04, "share_of_exact_exchange": 0.165, "orbitals_of_the_edges_r2scan": {"valence": {"O 2p": 1.0}, "conduction": {"Ti 3d": 1.0}}, "gap_eV": {"r²SCAN": 2.173, "HSE06": 3.222, "dielectric-dependent hybrid": 3.203, "that hybrid with spin–orbit coupling": 3.187}, "structure_before_relaxing_A": {"symbols": ["O", "O", "O", "O", "O", "O", "O", "O", "O", "O", "O", "O", "Ti", "Ti", "Ti", "Ti", "Ba", "Ba", "Ba", "Ba"], "cell": [[5.649, 0.0, 0.0], [0.0, 5.649, 0.0], [0.0, 0.0, 7.988]], "positions": [[1.271025, 1.553475, -0.199722], [4.095525, 1.271025, 0.199722], [1.553475, 4.377975, -0.199722], [4.377975, 4.095525, 0.199722], [0.282418, 0.0, 1.997], [2.542082, 2.8245, 1.997], [1.271025, 1.553475, 4.193722], [4.095525, 1.271025, 3.794278], [1.553475, 4.377975, 4.193722], [4.377975, 4.095525, 3.794278], [-0.282418, 0.0, 5.991], [3.106918, 2.8245, 5.991], [0.0, 0.0, 0.0], [2.8245, 2.8245, 0.0], [0.0, 0.0, 3.994], [2.8245, 2.8245, 3.994], [2.8245, 0.0, 1.997], [0.0, 2.8245, 1.997], [2.8245, 0.0, 5.991], [0.0, 2.8245, 5.991]]}, "structure_after_relaxing_A": {"symbols": ["O", "O", "O", "O", "O", "O", "O", "O", "O", "O", "O", "O", "Ti", "Ti", "Ti", "Ti", "Ba", "Ba", "Ba", "Ba"], "cell": [[5.649, 0.0, 0.0], [0.0, 5.649, 0.0], [0.0, 0.0, 7.987592]], "positions": [[1.412402, 1.412211, 7.987475], [4.236902, 1.412289, 0.000116], [1.412098, 4.236711, 7.987475], [4.236598, 4.236789, 0.000116], [0.000198, -4.3e-05, 1.996898], [2.824302, 2.824457, 1.996898], [1.412402, 1.412211, 3.993912], [4.236902, 1.412289, 3.99368], [1.412098, 4.236711, 3.993912], [4.236598, 4.236789, 3.99368], [5.648802, 4.3e-05, 5.990694], [2.824698, 2.824543, 5.990694], [0.0, 0.0, -0.0], [2.8245, 2.8245, -0.0], [-0.0, 0.0, 3.993796], [2.8245, 2.8245, 3.993796], [2.824537, -9e-06, 1.996898], [-3.7e-05, 2.824491, 1.996898], [2.824463, 9e-06, 5.990694], [3.7e-05, 2.824509, 5.990694]]}}, {"material": "SrZr₀.₂₅Sn₀.₇₅O₃", "is_an_ordered_model_of_an_alloy": true, "strains_along_the_cell_vectors_in_the_plane_percent": [-1.67, -1.67], "principal_strains_in_the_plane_percent": [-1.67, -1.67], "strain_along_the_growth_percent": 1.35, "mean_bonds_A": {"Zr–O": 2.074, "Sn–O": 2.05}, "mean_B_O_B_angles_degrees": {"in the plane": 156.2, "across the plane": 161.2}, "electronic_permittivity_r2scan": 3.96, "share_of_exact_exchange": 0.252, "orbitals_of_the_edges_r2scan": {"valence": {"O 2p": 0.992}, "conduction": {"O 2s": 0.237, "O 2p": 0.196, "Zr 5s": 0.027, "Zr 4d": 0.008, "Sn 5s": 0.405, "Sr 4s": 0.009, "Sr 5s": 0.115}}, "gap_eV": {"r²SCAN": 3.84, "HSE06": 4.807, "dielectric-dependent hybrid": 5.57, "that hybrid with spin–orbit coupling": 5.575}, "structure_before_relaxing_A": {"symbols": ["O", "O", "O", "O", "O", "O", "O", "O", "O", "O", "O", "O", "Zr", "Sn", "Sn", "Sn", "Sr", "Sr", "Sr", "Sr"], "cell": [[5.649, 0.0, 0.0], [0.0, 5.649, 0.0], [0.0, 0.0, 8.207567]], "positions": [[1.271025, 1.553475, -0.205181], [4.095525, 1.271025, 0.205181], [1.553475, 4.377975, -0.205181], [4.377975, 4.095525, 0.205181], [0.282462, 0.0, 2.051892], [2.542038, 2.8245, 2.051892], [1.271025, 1.553475, 4.308964], [4.095525, 1.271025, 3.898603], [1.553475, 4.377975, 4.308964], [4.377975, 4.095525, 3.898603], [-0.282462, 0.0, 6.155675], [3.106962, 2.8245, 6.155675], [0.0, 0.0, 0.0], [2.8245, 2.8245, 0.0], [0.0, 0.0, 4.103784], [2.8245, 2.8245, 4.103784], [2.8245, 0.0, 2.051892], [0.0, 2.8245, 2.051892], [2.8245, 0.0, 6.155675], [0.0, 2.8245, 6.155675]]}, "structure_after_relaxing_A": {"symbols": ["O", "O", "O", "O", "O", "O", "O", "O", "O", "O", "O", "O", "Zr", "Sn", "Sn", "Sn", "Sr", "Sr", "Sr", "Sr"], "cell": [[5.649, 0.0, 0.0], [0.0, 5.649, 0.0], [-0.001938, 0.021092, 8.235007]], "positions": [[1.178679, 1.689383, 7.987184], [3.977189, 1.178265, 0.2468], [1.669872, 4.491827, 7.988207], [4.468383, 3.980709, 0.247823], [0.320772, 0.063471, 2.078093], [2.476586, 2.9, 2.068964], [1.190324, 1.644236, 4.385805], [4.012572, 1.202626, 3.843921], [1.63449, 4.467466, 4.391086], [4.456737, 4.025856, 3.849202], [5.326289, -0.042379, 6.156914], [3.170476, 2.770093, 6.166043], [0.0, 0.0, -0.0], [2.8245, 2.8245, -0.0], [-0.000969, 0.010546, 4.117503], [2.823531, 2.835046, 4.117503], [2.844544, -0.146733, 2.074779], [-0.031278, 2.68554, 2.077937], [2.802518, 0.167825, 6.160228], [0.02934, 2.984552, 6.15707]]}}], "superlattice": {"thicknesses_A": {"BaTiO₃": 22.0, "SrZr₀.₂₅Sn₀.₇₅O₃": 26.8}, "atoms_held": [1, 3, 6, 8, 11, 14, 17, 20, 23, 26, 29, 31, 34, 36, 39, 42, 45, 48, 51, 53, 56, 59, 63, 66, 70, 73, 76, 79, 82, 85, 89, 92, 95, 98, 102, 105, 108, 111, 115, 118], "structure_before_relaxing_A": {"symbols": ["O", "O", "O", "O", "O", "O", "O", "O", "O", "O", "O", "O", "O", "O", "O", "O", "O", "O", "O", "O", "O", "O", "O", "O", "O", "O", "O", "O", "O", "O", "O", "O", "O", "Ti", "Ti", "Ti", "Ti", "Ti", "Ti", "Ti", "Ti", "Ti", "Ti", "Ti", "Ba", "Ba", "Ba", "Ba", "Ba", "Ba", "Ba", "Ba", "Ba", "Ba", "Ba", "O", "O", "O", "O", "O", "O", "O", "O", "O", "O", "O", "O", "O", "O", "O", "O", "O", "O", "O", "O", "O", "O", "O", "O", "O", "O", "O", "O", "O", "O", "O", "O", "O", "O", "O", "O", "O", "O", "O", "Zr", "Zr", "Zr", "Sn", "Sn", "Sn", "Sn", "Sn", "Sn", "Sn", "Sn", "Sn", "Sn", "Sr", "Sr", "Sr", "Sr", "Sr", "Sr", "Sr", "Sr", "Sr", "Sr", "Sr", "Sr", "Sr"], "cell": [[5.649, 0.0, 0.0], [0.0, 5.649, 0.0], [-0.006298, 0.068549, 48.729651]], "positions": [[1.406104, 1.48076, 48.729534], [1.412402, 1.412211, 7.987475], [1.412402, 1.412211, 15.975067], [4.236902, 1.412289, 7.987708], [4.236902, 1.412289, 15.9753], [1.4058, 4.30526, 48.729534], [1.412098, 4.236711, 7.987475], [1.412098, 4.236711, 15.975067], [4.236598, 4.236789, 7.987708], [4.236598, 4.236789, 15.9753], [0.000198, 5.648957, 1.996898], [0.000198, 5.648957, 9.98449], [0.000198, 5.648957, 17.972082], [2.824302, 2.824457, 1.996898], [2.824302, 2.824457, 9.98449], [2.824302, 2.824457, 17.972082], [1.412402, 1.412211, 3.993912], [1.412402, 1.412211, 11.981504], [1.412402, 1.412211, 19.969096], [4.236902, 1.412289, 3.99368], [4.236902, 1.412289, 11.981272], [4.236902, 1.412289, 19.968864], [1.412098, 4.236711, 3.993912], [1.412098, 4.236711, 11.981504], [1.412098, 4.236711, 19.969096], [4.236598, 4.236789, 3.99368], [4.236598, 4.236789, 11.981272], [4.236598, 4.236789, 19.968864], [-0.000198, 5.649043, 5.990694], [-0.000198, 5.649043, 13.978286], [2.824698, 2.824543, 5.990694], [2.824698, 2.824543, 13.978286], [2.824698, 2.824543, 21.965878], [-0.0, -0.0, 0.0], [-0.0, 5.649, 7.987592], [-0.0, 5.649, 15.975184], [2.8245, 2.8245, 7.987592], [2.8245, 2.8245, 15.975184], [-0.0, 5.649, 3.993796], [-0.0, 5.649, 11.981388], [-0.0, 5.649, 19.96898], [2.8245, 2.8245, 3.993796], [2.8245, 2.8245, 11.981388], [2.8245, 2.8245, 19.96898], [2.824537, 5.648991, 1.996898], [2.824537, 5.648991, 9.98449], [2.824537, 5.648991, 17.972082], [-3.7e-05, 2.824491, 1.996898], [-3.7e-05, 2.824491, 9.98449], [-3.7e-05, 2.824491, 17.972082], [2.824463, 5.649009, 5.990694], [2.824463, 5.649009, 13.978286], [3.7e-05, 2.824509, 5.990694], [3.7e-05, 2.824509, 13.978286], [3.7e-05, 2.824509, 21.965878], [1.180133, 1.673564, 23.776807], [1.178195, 1.694656, 32.011814], [1.176257, 1.715748, 40.246821], [3.976705, 1.183538, 24.27143], [3.974767, 1.20463, 32.506437], [3.972829, 1.225722, 40.741444], [3.977189, 1.178265, 0.2468], [1.671326, 4.476008, 23.77783], [1.669388, 4.4971, 32.012837], [1.66745, 4.518192, 40.247844], [4.467899, 3.985982, 24.272453], [4.465961, 4.007074, 32.50746], [4.464023, 4.028166, 40.742467], [4.468383, 3.980709, 0.247823], [0.320288, 0.068744, 26.102723], [0.31835, 0.089836, 34.33773], [0.316412, 0.110928, 42.572737], [2.476102, 2.905273, 26.093594], [2.474164, 2.926365, 34.328601], [2.472226, 2.947457, 42.563608], [1.18984, 1.649509, 28.410435], [1.187902, 1.670601, 36.645442], [1.185964, 1.691693, 44.880449], [4.012088, 1.207899, 27.868551], [4.01015, 1.228991, 36.103558], [4.008212, 1.250083, 44.338565], [1.634006, 4.472739, 28.415716], [1.632068, 4.493831, 36.650723], [1.63013, 4.514923, 44.88573], [4.456253, 4.031129, 27.873832], [4.454315, 4.052221, 36.108839], [4.452377, 4.073313, 44.343846], [5.327743, 5.590802, 21.946537], [5.325805, 5.611894, 30.181544], [5.323867, 5.632986, 38.416551], [5.321929, 5.654078, 46.651558], [3.169992, 2.775366, 30.190673], [3.168054, 2.796458, 38.42568], [3.166116, 2.81755, 46.660687], [-0.000484, 5.654273, 24.02463], [-0.002422, 5.675365, 32.259637], [-0.00436, 5.696457, 40.494644], [2.824016, 2.829773, 24.02463], [2.822078, 2.850865, 32.259637], [2.82014, 2.871957, 40.494644], [2.8245, 2.8245, 0.0], [-0.001453, 5.664819, 28.142133], [-0.003391, 5.685911, 36.37714], [-0.005329, 5.707003, 44.612147], [2.823047, 2.840319, 28.142133], [2.821109, 2.861411, 36.37714], [2.819171, 2.882503, 44.612147], [2.84406, 5.50754, 26.099409], [2.842122, 5.528632, 34.334416], [2.840184, 5.549724, 42.569423], [5.617238, 2.690813, 26.102567], [5.6153, 2.711905, 34.337574], [5.613362, 2.732997, 42.572581], [2.803972, 0.152006, 21.949851], [2.802034, 0.173098, 30.184858], [2.800096, 0.19419, 38.419865], [2.798158, 0.215282, 46.654872], [0.028856, 2.989825, 30.1817], [0.026918, 3.010917, 38.416707], [0.02498, 3.032009, 46.651714]]}, "structure_after_relaxing_A": {"symbols": ["O", "O", "O", "O", "O", "O", "O", "O", "O", "O", "O", "O", "O", "O", "O", "O", "O", "O", "O", "O", "O", "O", "O", "O", "O", "O", "O", "O", "O", "O", "O", "O", "O", "Ti", "Ti", "Ti", "Ti", "Ti", "Ti", "Ti", "Ti", "Ti", "Ti", "Ti", "Ba", "Ba", "Ba", "Ba", "Ba", "Ba", "Ba", "Ba", "Ba", "Ba", "Ba", "O", "O", "O", "O", "O", "O", "O", "O", "O", "O", "O", "O", "O", "O", "O", "O", "O", "O", "O", "O", "O", "O", "O", "O", "O", "O", "O", "O", "O", "O", "O", "O", "O", "O", "O", "O", "O", "O", "O", "Zr", "Zr", "Zr", "Sn", "Sn", "Sn", "Sn", "Sn", "Sn", "Sn", "Sn", "Sn", "Sn", "Sr", "Sr", "Sr", "Sr", "Sr", "Sr", "Sr", "Sr", "Sr", "Sr", "Sr", "Sr", "Sr"], "cell": [[5.649, 0.0, 0.0], [0.0, 5.649, 0.0], [-0.006298, 0.068549, 48.729651]], "positions": [[1.387088, 1.433281, 48.544378], [1.412402, 1.412211, 7.987475], [1.464526, 1.431622, 15.974042], [4.236902, 1.412289, 7.987708], [4.292169, 1.393241, 15.983003], [1.364356, 4.330447, 48.540313], [1.412098, 4.236711, 7.987475], [1.466029, 4.218946, 15.970946], [4.236598, 4.236789, 7.987708], [4.292798, 4.254361, 15.980791], [0.044728, 5.634627, 1.993941], [0.000198, 5.648957, 9.98449], [0.016131, 5.644905, 17.97092], [2.779377, 2.804849, 2.011665], [2.824302, 2.824457, 9.98449], [2.809209, 2.830177, 17.96941], [1.39379, 1.364103, 4.001281], [1.412402, 1.412211, 11.981504], [1.381515, 1.374439, 20.007682], [4.25683, 1.359704, 3.972628], [4.236902, 1.412289, 11.981272], [4.193589, 1.435491, 19.934478], [1.431995, 4.186513, 4.003431], [1.412098, 4.236711, 11.981504], [1.371531, 4.265549, 20.02005], [4.213597, 4.182032, 3.975385], [4.236598, 4.236789, 11.981272], [4.163788, 4.243678, 19.96027], [-0.004847, 5.636791, 6.004382], [-0.000198, 5.649043, 13.978286], [2.829401, 2.811848, 5.986922], [2.824698, 2.824543, 13.978286], [2.88556, 2.773054, 21.926176], [-0.028698, 0.012364, -0.108648], [0.0, 5.649, 7.987592], [-0.095949, 5.651502, 15.974566], [2.8245, 2.8245, 7.987592], [2.724833, 2.828157, 15.978894], [0.006893, 5.754244, 3.957552], [0.0, 5.649, 11.981388], [0.091672, 5.661327, 19.969767], [2.819073, 2.928357, 4.01044], [2.8245, 2.8245, 11.981388], [2.930447, 2.834125, 19.978435], [2.823503, 5.667936, 1.989997], [2.824537, 5.648991, 9.98449], [2.823934, 5.653219, 17.96511], [-0.002549, 2.851564, 1.990785], [-3.7e-05, 2.824491, 9.98449], [0.001358, 2.829702, 17.968041], [2.826689, 5.667814, 6.000018], [2.824463, 5.649009, 13.978286], [-0.001662, 2.841413, 5.999914], [3.7e-05, 2.824509, 13.978286], [0.024544, 2.846717, 21.919363], [1.171383, 1.670092, 23.987933], [1.178195, 1.694656, 32.011814], [1.172697, 1.718664, 40.260129], [3.976302, 1.169728, 24.160985], [3.974767, 1.20463, 32.506437], [3.965241, 1.217149, 40.733589], [4.29831, 1.396667, -0.007208], [1.71511, 4.505845, 23.835185], [1.669388, 4.4971, 32.012837], [1.671932, 4.521082, 40.259956], [4.469056, 3.975527, 24.222095], [4.465961, 4.007074, 32.50746], [4.472239, 4.018574, 40.73406], [4.257499, 4.291774, -0.012053], [0.264403, 0.018645, 26.118321], [0.31835, 0.089836, 34.33773], [0.280366, 0.09926, 42.577176], [2.537073, 2.918028, 26.112584], [2.474164, 2.926365, 34.328601], [2.506966, 2.938239, 42.562356], [1.182471, 1.656651, 28.382845], [1.187902, 1.670601, 36.645442], [1.131287, 1.733312, 44.825738], [4.003276, 1.195856, 27.884332], [4.01015, 1.228991, 36.103558], [3.975037, 1.205086, 44.417884], [1.642627, 4.479412, 28.413553], [1.632068, 4.493831, 36.650723], [1.67327, 4.553435, 44.835307], [4.475289, 4.011861, 27.930091], [4.454315, 4.052221, 36.108839], [4.482424, 4.035749, 44.429872], [5.503635, 5.658602, 21.913559], [5.333661, 5.622038, 30.189609], [5.323867, 5.632986, 38.416551], [5.446178, 5.691097, 46.690245], [3.162648, 2.766118, 30.198851], [3.168054, 2.796458, 38.42568], [3.054861, 2.841429, 46.643043], [0.02374, 5.635279, 24.040951], [-0.002422, 5.675365, 32.259637], [-0.008771, 5.695552, 40.495465], [2.815456, 2.820572, 24.043601], [2.822078, 2.850865, 32.259637], [2.823833, 2.871086, 40.490108], [2.826316, 2.831132, -0.057974], [-0.006107, 5.660758, 28.155504], [-0.003391, 5.685911, 36.37714], [0.005838, 5.696547, 44.623831], [2.830826, 2.842825, 28.155843], [2.821109, 2.861411, 36.37714], [2.803294, 2.868839, 44.60572], [2.833425, 5.53494, 26.083236], [2.842122, 5.528632, 34.334416], [2.83372, 5.554827, 42.579718], [5.632655, 2.703051, 26.126294], [5.6153, 2.711905, 34.337574], [5.617609, 2.738838, 42.586167], [2.870058, 0.036621, 21.858309], [2.805062, 0.170636, 30.187784], [2.800096, 0.19419, 38.419865], [2.824149, 0.115275, 46.71343], [0.029279, 2.98572, 30.182885], [0.026918, 3.010917, 38.416707], [-0.012443, 2.944563, 46.714258]]}}, "run_times": ["r²SCAN relaxation of a strained layer in the DFT code, 4 runs (20 atoms): 22 to 45 s each on 16 vCPUs (AMD EPYC).", "r²SCAN bands and permittivity of a strained layer in the DFT code, 2 runs (20 atoms): 85 to 106 s each on 16 vCPUs (AMD EPYC, Intel Xeon).", "r²SCAN, HSE06, dielectric-dependent hybrid and spin–orbit levels of a strained layer in the DFT code, 2 runs (20 atoms): 122 to 143 s each on 16 vCPUs (AMD EPYC).", "r²SCAN relaxation of the superlattice (120 atoms): 204 s on 16 vCPUs (AMD EPYC)."]}